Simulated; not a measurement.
{"formula": "ZrTaO4", "space_group": "P2_1/c", "property": "band gap", "method": {"name": "HSE06, without phonons or spin–orbit coupling", "program": "dft", "known_error": "In our tests HSE06 left no gap in two magnets that are measured to have one of about 1 eV or more."}, "notes": ["The calculation keeps the crystal's symmetry, so it could miss a gap that needs orbitals or charges to order, or atoms to pair.", "Spin–orbit coupling, which is left out, can open a gap in a partly filled 4d or 5d shell.", "An atomic sphere holds only a third to three quarters of a 4d or 5d ion's spin.", "The remaining notes are on the crystal's structure and ground state.", "Without a U, r²SCAN can turn an insulating oxide or halide with moments into a metal.", "r²SCAN can give a metal moments that are too large, or that the real one lacks, and can choose the wrong order."], "caution": "Some of these results are doubtful; see the notes after them.", "values": {"band_gap_eV": 0.0, "sizes_of_the_largest_moments_within_atomic_spheres_μB": {"Ta": 0.32}}, "structure": {"cell": {"a": 5.774, "b": 4.85, "c": 5.79, "beta": 114.03}, "sites": [["Zr", "2a", 0, 0, 0], ["Ta", "2d", 0.5, 0, 0.5], ["O", "4e", 0.1616, 0.1907, 0.3621], ["O", "4e", 0.3631, 0.7092, 0.6654]], "relaxed_in": "r²SCAN", "starting_structure": "a calculated one from the Alexandria database"}, "ground_state": {"method": "r²SCAN", "program": "dft", "energy_above_hull_meV_per_atom": 117, "band_gap_eV": 0.0, "band_gap_with_spin_orbit_eV": 0.0, "magnetic_order": "ferromagnetic", "kind_of_order_is_decided_in_this_method": false}, "notes_on_the_results": {"notes": ["The bands touch, cross or nearly do, so any gap is under 0.05 eV.", "The band edges aren't followed once the gap has closed, so how far the bands overlap or have crossed is unknown.", "It isn't counted as a half-metal in HSE06: the minority spin has a gap of 4.94 eV, but the Fermi level lies at or beyond its upper edge.", "HSE06's run for the gap ends with other moments than the ground state's: the net moment per formula unit goes from 0.54 to 1.00 μB.", "The remaining notes are on the crystal's structure and ground state.", "The magnetic order is undecided, since the lowest states are too close to rank with confidence."]}, "run_times": {"this_property": ["HSE06 single point with band energies, 2 runs (12 atoms, 126 k-points, bands at 12 k-points, spin-polarised): 6.9 to 24 min each on 16 vCPUs (AMD EPYC).", "PBEsol+U single point, 2 runs (12 atoms, 3×3×3 k-mesh, spin-polarised): 4 to 6 s each on 4 vCPUs (AMD EPYC 9R45).", "PBEsol+U search for the lowest filling of the orbitals (12 atoms, 3×3×3 k-mesh, spin-polarised, light settings): 84 s on 4 vCPUs (Intel Xeon 6975P-C).", "Together these used 8.4 vCPU-hours."]}}